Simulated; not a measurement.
{"formula": "Y8Co", "space_group": "P-62m", "property": "plasma frequency and Fermi velocity", "method": {"name": "r²SCAN", "program": "The DFT code and BoltzTraP2 26.3.1", "known_error": "In our tests on 28 metals, its plasma frequencies missed the measured ones by 13% in the median and were mostly too high, most of all in the magnets Fe and FeSn, at 1.7 and 2.6 times the measured."}, "notes": ["BoltzTraP2 interpolated the bands from 496 irreducible k-points. The sums over the Fermi surface are at 300 K, without spin–orbit coupling. The plasma frequency is Drude's, unscreened. All electrons are taken to have one mean free path λ, which isn't calculated. Correlations that make electrons heavier are left out.", "These are the figures of the magnetic order that is given, and can change much with that order.", "The remaining notes are on the crystal's structure and ground state.", "r²SCAN puts the magnetic metals Cr, Fe and Co too low in energy beside many of their compounds, so one that has been made can seem unstable, most of all where that element is among its competing phases.", "r²SCAN can give a metal moments that are too large, or that the real one lacks, and can choose the wrong order."], "caution": "The crystal's structure or ground state is in some doubt; see the notes after the results.", "structure": {"cell": {"a": 9.253, "c": 3.66}, "sites": [["Y", "2c", "1/3", "2/3", 0], ["Y", "3f", 0.2353, 0, 0], ["Y", "3g", 0.6124, 0, 0.5], ["Co", "1b", 0, 0, 0.5]], "relaxed_in": "r²SCAN", "starting_structure": "a calculated one from the Open Quantum Materials Database"}, "values": {"plasma_frequency_eV": 1.2, "rms_fermi_velocity_1e5_m_per_s": 1.61, "resistivity_times_mean_free_path_1e-16_ohm_m2": 61.9, "lowest_plasma_frequency_eV": 0.81, "highest_plasma_frequency_eV": 1.73, "resistivity_times_mean_free_path_along_best_axis_1e-16_ohm_m2": 32.6, "resistivity_times_mean_free_path_along_worst_axis_1e-16_ohm_m2": 113}, "ground_state": {"method": "r²SCAN", "program": "dft", "energy_above_hull_meV_per_atom": 57, "magnetic_order": "antiferromagnetic"}, "notes_on_the_results": {"notes": ["The plasma frequency is 0.81 eV in the ab plane and 1.73 along c, with a root mean square of 1.20. On their own k-mesh, these sums have 0.64 states per eV and atom at the Fermi level.", "The resistivity times λ is 113 × 10⁻¹⁶ Ω m² in the ab plane and 32.6 along c, with a harmonic mean of 61.9.", "The remaining notes are on the crystal's structure and ground state.", "In its magnetic order, a distortion strains the crystal by up to 0.3% and shifts atoms by up to 0.03 Å, which is averaged out in the structure that is given."]}, "run_times": {"this_property": ["r²SCAN single point with band energies, 7 runs (18 atoms, 252 k-points, spin-polarised): from 1.9 min (bands at 40 k-points) to 4.4 min (bands at 496 k-points) on 16 vCPUs (AMD EPYC), summing to 24 min.", "BoltzTraP2, band interpolation and Boltzmann transport, 4 runs (18 atoms): from 4 s (32 bands, 84 irreducible k-points) to 8 s (34 bands, 192 irreducible k-points) on 4 vCPUs (Intel Xeon), summing to 26 s.", "Together these used 6.4 vCPU-hours."]}}